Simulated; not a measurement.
{"formula": "K2CdGeTe4", "space_group": "I-42m", "property": "effective masses", "method": {"name": "r²SCAN+rVV10 without spin–orbit coupling or phonons, as the bare bands' conductivity masses, averaged over each edge's carriers at 300 K", "program": "The DFT code and BoltzTraP2 26.3.1", "known_error": "In our tests against HSE06 with spin–orbit coupling, r²SCAN's mean masses were 8% off for the electrons of 12 semiconductors and 13% off for the holes of nine, which were mostly too light."}, "notes": ["A carrier's mass is the harmonic mean over directions.", "The distance to the next band is the least at one k-point, among the states within 0.1 eV of the edge.", "Spin–orbit coupling on its heavy atoms can change the masses markedly.", "Coordinates of k are in the reciprocal axes of the conventional cell.", "The remaining notes are on the crystal's structure and ground state.", "Without spin–orbit coupling, a narrow gap in r²SCAN+rVV10 of a compound of Sb, Te, Hg or Tl can be too wide as well as too narrow.", "With spin–orbit coupling a gap in r²SCAN+rVV10 is usually too narrow, so it needn't be nearer the real one than the gap without."], "caution": "Some of these results are doubtful; see the notes after them.", "values": {"electron_mass_mₑ": 0.33, "electron_masses_by_direction_mₑ": {"in the ab plane": 0.32, "along c": 0.33}, "electron_density_of_states_mass_mₑ": 0.32, "effective_density_of_conduction_states_at_300_K_per_cm3": 4.5e+18, "conduction_bottom_at": "zone-boundary point k = (1, 0, 0)", "distance_to_the_next_conduction_band_eV": 2.72, "hole_mass_mₑ": 0.73, "hole_masses_by_direction_mₑ": {"in the ab plane": 0.63, "along c": 1.0}, "hole_density_of_states_mass_mₑ": 2.1, "effective_density_of_valence_states_at_300_K_per_cm3": 7.6e+19, "valence_top_at": "near k = (0.22, 0.22, 0)", "distance_to_the_next_valence_band_eV": 0.0}, "structure": {"cell": {"a": 8.519, "c": 7.214}, "sites": [["K", "4c", 0, 0.5, 0], ["Cd", "2a", 0, 0, 0], ["Ge", "2b", 0, 0, 0.5], ["Te", "8i", 0.1709, 0.1709, 0.2759]], "relaxed_in": "r²SCAN+rVV10", "starting_structure": "a calculated one, made by putting other elements into a structure from the Materials Project or the Crystallography Open Database and relaxing it with the learned potential PET-OMat"}, "ground_state": {"method": "r²SCAN+rVV10", "program": "dft", "energy_above_hull_meV_per_atom": 0, "magnetic_order": "none"}, "notes_on_the_results": {"notes": ["With spin–orbit coupling the valence top is at Γ, so the holes' masses may differ from these."]}, "run_times": {"this_property": ["r²SCAN+rVV10 single point with band energies, 2 runs (8 atoms, 5×5×5 k-mesh): 11 s (bands at 1 k-point) and 22 s (bands at 27 k-points) on 4 vCPUs (Intel Xeon).", "r²SCAN+rVV10 single point with band energies, 5 runs (8 atoms, 5×5×5 k-mesh): from 10 s (bands at 246 k-points) to 34 s (bands at 320 k-points) on 16 vCPUs, summing to 1.9 min.", "BoltzTraP2, band interpolation and Boltzmann transport (8 atoms, 4 bands, 646 irreducible k-points): 12 s on 4 vCPUs (AMD EPYC).", "Together these used 33 vCPU-minutes."]}}